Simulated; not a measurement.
{"formula": "Bi2CoAlO6", "space_group": "R3", "property": "band gap", "method": {"name": "HSE06, without phonons or spin–orbit coupling, but for the values that name the coupling", "program": "dft", "known_error": "In our tests on eight compounds of Cr, Fe, Co or Ni without moments, HSE06's gap was always wider than the measured one, by 0.5 to 2.3 eV, about as much as it lay above plain r²SCAN's."}, "notes": ["If this gap lies between the filled and the empty d levels of Co, HSE06 may overstate it, since in pyrite it sets such levels over 1 eV farther apart than GW does (Zhang and Jiang, 2021, Front. Chem. 9, 747972).", "Coordinates of k are in the reciprocal axes of the conventional cell."], "values": {"band_gap_eV": 3.12, "gap_type": "indirect", "valence_top_at": "zone-boundary point k = (0, 0, 1.5)", "conduction_bottom_at": "zone-boundary point k = (0, 0.5, 1)", "least_direct_gap_eV": 3.34, "least_direct_gap_at": "zone-boundary point k = (0, 0.5, 1)", "band_gap_with_spin_orbit_eV": 3.07}, "structure": {"cell": {"a": 5.378, "c": 13.248}, "sites": [["Bi", "3a", 0, 0, 0], ["Bi", "3a", 0, 0, 0.4981], ["Al", "3a", 0, 0, 0.2277], ["Co", "3a", 0, 0, 0.723], ["O", "9b", 0.1233, 0.3438, 0.2986], ["O", "9b", 0.1236, 0.7761, 0.7988]], "relaxed_in": "r²SCAN+U (U = 2.3 eV on Co)", "starting_structure": "a guess, made by putting other elements into a known structure and scaling its cell"}, "ground_state": {"method": "r²SCAN+U", "program": "dft", "energy_above_hull_meV_per_atom": 89, "band_gap_eV": 2.07, "band_gap_with_spin_orbit_eV": 2.02, "magnetic_order": "none"}, "notes_on_the_results": {"notes": ["The gap with spin–orbit coupling is HSE06's, less the 0.05 eV that the coupling takes from the gap in r²SCAN on this structure."]}, "run_times": {"this_property": ["HSE06 single point with band energies (10 atoms, 98 k-points, bands at 4 k-points): 22 s on 16 vCPUs (AMD EPYC).", "r²SCAN single point, 2 runs (10 atoms): 8 s (98 k-points) and 15 s (7×7×7 k-mesh) on 4 vCPUs (AMD EPYC).", "r²SCAN single point with band energies, 3 runs (10 atoms, 98 k-points): from 9 s (bands at 22 k-points) to 16 s (bands at 92 k-points) on 4 vCPUs (AMD EPYC), summing to 34 s.", "r²SCAN+SOC single point with band energies (10 atoms, 98 k-points, with a search for the band edges over many further k-points): 19 s on 16 vCPUs (AMD EPYC).", "Together these used 15 vCPU-minutes.", "Of these, the runs added for a hybrid functional (methods run: HSE06) used 5.9 vCPU-minutes.", "Of these, the runs added for a study of the band edges with spin–orbit coupling (methods run: r²SCAN, r²SCAN+SOC) used 8.9 vCPU-minutes.", "A calculation may also rest on runs that weren't added for it."]}}